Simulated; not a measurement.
{"formula": "TlBa2BiS5", "space_group": "Cmc2_1", "property": "orbital make-up of the electronic states", "method": {"name": "r²SCAN+rVV10, with Löwdin's projections of the states", "program": "our DFT code", "known_error": "In our tests on 61 crystals, our DFT code and VASP agreed within 0.05 eV on a centre and 1 point on a share nine times in ten, but another choice of orbitals often changes a share by 10 to 60% of itself, and typically moves a centre by 0.1 eV, or by 0.3 for an early metal's d and 0.7 for a metal's p."}, "notes": ["Our DFT code projects the states on free atoms' orbitals, made orthogonal by Löwdin's method, and our own script averages over energy, so counts and shares are approximate.", "A shell's centre is the mean energy of the middle 80% of its filled states, over all its element's atoms, and its marks are the means around their 10% and 90% points. Its count includes its share of the bonds, so a formally empty shell has one too.", "Energies are from the valence-band top, and states are counted down to −17 eV. A shell may have gaps between its marks, so its centre is a mean and needn't be a level. Weight in a distant band can pull a mark far out, and the centre too.", "The shares of the highest filled and the lowest empty state are means over any states that are degenerate with them. Those within 0.3 eV can differ, since a flatter band nearby can outweigh that state.", "The rest of the states lies in shells that aren't named, such as most elements' outer s, or in no orbital, as between the atoms. Most metals' empty p shells aren't projected on, so their neighbours' counts and shares take in part of that weight.", "The empty d shell of Ba is projected on for the shares, and not for the counts.", "The d shell of Ba is wide enough to take in part of the neighbours' states, so its weight in the filled states can be too high.", "These states are calculated without spin–orbit coupling, which would split Ba 5p, Bi 6p and Tl 6p.", "The remaining notes are on the crystal's structure and ground state.", "Without spin–orbit coupling, a narrow gap in r²SCAN+rVV10 of a compound of Sb, Te, Hg or Tl can be too wide as well as too narrow."], "values": {"filled_shells": {"Tl 6s": {"electrons_per_atom": 1.2, "centre_eV": -6.54, "lower_mark_eV": -12.4, "upper_mark_eV": -4.6}, "Tl 6p": {"electrons_per_atom": 1.5, "centre_eV": null, "lower_mark_eV": null, "upper_mark_eV": -1.5}, "Ba 5p": {"electrons_per_atom": 6.0, "centre_eV": -12.01, "lower_mark_eV": -12.9, "upper_mark_eV": -11.1}, "Bi 6s": {"electrons_per_atom": 1.9, "centre_eV": -9.67, "lower_mark_eV": -13.3, "upper_mark_eV": -2.5}, "Bi 6p": {"electrons_per_atom": 2.2, "centre_eV": null, "lower_mark_eV": null, "upper_mark_eV": -2.0}, "S 3p": {"electrons_per_atom": 4.9, "centre_eV": -1.78, "lower_mark_eV": -4.2, "upper_mark_eV": -0.7}}, "shares_within_0.3_eV_of_the_valence_band_top_percent": {"S 3p": 80, "Bi 6s": 12, "Ba 5d": 3, "Bi 6p": 2, "Tl 6p": 1, "the rest": 2}, "shares_within_0.3_eV_of_the_conduction_band_bottom_percent": {"S 3p": 41, "Tl 6s": 34, "Tl 6p": 6, "Ba 5d": 4, "Bi 6p": 1, "the rest": 14}, "shares_of_the_highest_filled_state_percent": {"S 3p": 81, "Bi 6s": 13, "Ba 5d": 2, "Bi 6p": 2, "Tl 6p": 1, "the rest": 2}, "shares_of_the_lowest_empty_state_percent": {"S 3p": 37, "Tl 6s": 36, "Tl 6p": 5, "Ba 5d": 4, "Bi 6p": 1, "the rest": 17}}, "structure": {"cell": {"a": 4.199, "b": 18.336, "c": 12.783}, "sites": [["Tl", "4a", 0, 0.0519, 0], ["Ba", "4a", 0, 0.3679, 0.1375], ["Ba", "4a", 0, 0.3857, 0.7599], ["Bi", "4a", 0, 0.283, 0.428], ["S", "4a", 0, 0.0056, 0.6756], ["S", "4a", 0, 0.1422, 0.4463], ["S", "4a", 0, 0.1871, 0.0819], ["S", "4a", 0, 0.2147, 0.7848], ["S", "4a", 0, 0.4549, 0.3861]], "relaxed_in": "r²SCAN+rVV10", "starting_structure": "a calculated one from the Alexandria database"}, "ground_state": {"method": "r²SCAN+rVV10", "program": "our DFT code", "energy_above_hull_meV_per_atom": 0, "magnetic_order": "none"}, "notes_on_the_results": {"notes": ["Part of Tl 6p lies far down, among the s bands, which pull its lower mark down to −13.1 eV, and can pull its centre too, which comes out at −5.69 eV, so neither is given as a value.", "Part of Bi 6p lies far down, among the s bands, which pull its lower mark down to −11.8 eV, and can pull its centre too, which comes out at −4.03 eV, so neither is given as a value.", "The highest energy at which Ba 5p holds most of the states is −11.69 eV, with no empty range between that and the next filled states."]}, "run_times": {"this_property": ["Our DFT code, r²SCAN+rVV10 single point with density of states, 2 runs (18 atoms, 147 k-points, 980-point k-mesh for the density of states): 2.7 to 3.2 min each on 16 vCPUs (Intel Xeon).", "Of these, the runs added for the analysis of the shells (methods run: r²SCAN+rVV10) used 43 vCPU-minutes.", "Of these, the runs added for the analysis of the band edges (methods run: r²SCAN+rVV10) used 51 vCPU-minutes.", "A calculation may also rest on runs that weren't added for it."]}}